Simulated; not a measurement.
{"formula": "Sc5Ir2Ga5", "space_group": "Immm", "property": "optical response and colour of a metal", "method": {"name": "r²SCAN", "program": "dft", "known_error": "In our tests on 21 metals, its reflectance near 633 nm missed the measured one by 4 percentage points in the median, but by 19 to 28 in copper, TiN and AuAl₂, and in an earlier test by 38 in VN."}, "notes": ["The spectrum is that of independent particles, without local fields or spin–orbit coupling. The free electrons' damping isn't calculated, but taken as 0.1 eV. The transitions between bands are smeared by 0.1 eV, and their lifetimes, which would smooth peaks and dips, are left out.", "A reflectance is a flat surface's at normal incidence, and the colour is that of its mirror reflection in daylight. They and ε are means over polarisations. The film is free-standing and has that mean ε, and the sunlight is AM1.5G. The sphere is far smaller than the wavelength, and a value for a range is a mean over photon energy.", "The lowest plasmon is taken as the first energy at which ε₁ rises through zero with an ε₂ under 2, or under 5 if that zero is sharp. The strongest peak of energy loss can lie far higher. Over 8 eV ε₁ often grazes zero, so the plasmon can be many eV wide, and another zero could have counted. Its energy hasn't been tested against measurement."], "values": {"unscreened_plasma_energy_of_free_electrons_eV": 2.35, "least_unscreened_plasma_energy_over_polarisations_eV": 2.1, "polarisation_of_plasmon_and_onset": "along b", "lowest_plasmon_eV": 14.58, "interband_onset_eV": null, "reflectance_percent": {"450 nm": 49, "550 nm": 50, "633 nm": 51, "650 nm": 51}, "permittivity_at_633_nm": {"ε1": 4.4, "ε2": 19}, "interband_ε2": {"0.5 eV": 40, "0.75 eV": 27, "1 eV": 31, "1.25 eV": 26, "1.5 eV": 26, "2 eV": 19, "3 eV": 14, "5 eV": 10}, "colour_CIELAB": {"L*": 76, "a*": 0, "b*": 1, "C*": 1}, "sunlight_absorbed_by_an_opaque_piece_percent": 47, "daylight_through_a_10_nm_film_percent": 24, "width_of_hyperbolic_range_eV": 0.0, "absorption_of_a_small_sphere_in_water_um2_per_um3": {"400 to 700 nm": 14, "700 to 1350 nm": 4.8}, "mean_interband_ε2_from_800_to_2500_nm": 29}, "structure": {"cell": {"a": 4.406, "b": 8.71, "c": 11.279}, "sites": [["Sc", "2a", 0, 0, 0], ["Sc", "8l", 0, 0.3125, 0.1475], ["Ir", "4j", 0.5, 0, 0.1568], ["Ga", "2c", 0.5, 0.5, 0], ["Ga", "4h", 0, 0.2901, 0.5], ["Ga", "4i", 0, 0, 0.2605]], "relaxed_in": "r²SCAN", "starting_structure": "a calculated one from the Alexandria database"}, "ground_state": {"method": "r²SCAN", "program": "dft", "energy_above_hull_meV_per_atom": 36, "magnetic_order": "none"}, "notes_on_the_results": {"notes": ["The free electrons' plasma energy is 2.35 eV (2.3 along a, 2.6 along b and 2.1 along c). The plasmon is given for light polarised along b, where the crystal conducts best. That polarisation's ε₁ first rises through zero at 0.74 eV, but with an ε₂ of 26 that is too damped to count as a plasmon. The lowest zero that is sharp, or has little loss, is the plasmon at 14.58 eV.", "For light polarised along b, the ε₂ of the transitions between bands is already over 1 at 0.3 eV, the lowest energy that is looked at, so no onset is given. A clear window, in which it stays under 1 just above the plasmon, is looked for only where the plasmon lies under 5 eV.", "At 633 nm, by axis, ε is 11 + 17i along a, 3.6 + 18i along b and −1.6 + 23i along c. Depending on the polarisation, it reflects 46% along a, 49% along b and 57% along c, a contrast of 11 points.", "The absorption of a small sphere of it in water has no strong, clear peak between 0.5 and 5 eV, but rises to 52 μm² per μm³ by 5 eV. The sphere's plasmon needs ε₁ near −3.5 and a small ε₂.", "From 1.63 eV to 3.23 eV, ε₁ is negative for one polarisation and positive for another, and that is the widest of several such stretches. But to count as hyperbolic it has to be larger in size than ε₂ in both, and no such range is 0.05 eV wide. Within that stretch it comes nearest at 1.80 eV, where ε is 9.6 + 16i along a, 3.8 + 20i along b and −4.5 + 28i along c."]}, "run_times": {"this_property": ["r²SCAN single point with independent-particle optics (12 atoms, 288 k-points, 144-point k-mesh for the optics, 178 bands, k·p interpolation between the k-points): 1.9 min on 4 vCPUs (AMD EPYC)."]}}